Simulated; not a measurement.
{"material": "amorphous Ga₂O₃ on In₂AsP", "family": "amorphous insulators on silicon, germanium and other cubic channels", "design": {"channel": "In2AsP", "host": "Ga", "guest": null, "share": 0.3, "nitrogen": 0}, "what": "one periodic stack of amorphous Ga₂O₃ and In₂AsP(001), with two interfaces", "formula": "Ga70In48As20O117P20", "method": "A stack is periodic, with two abrupt interfaces on In₂AsP(001), and has no native oxide, interlayer, hydrogen or fixed charge. Both of the channel's faces end in In. The insulator has just enough extra anions to take the electrons of the faces' cut bonds. The channel is an unstrained, ordered cell of eight atoms, and not a random alloy. The insulator was melted and quenched between the faces by the learned potential PET-MAD, with every mass set to 25 u, under restraints that keep the channel whole, its back bonds free of anions, the anions apart and the film unpolarised. Then r²SCAN relaxed it for up to about eight steps at one k-point, with the channel's inner planes held, and lined up the two sides by the potentials at their atoms. The insulator's edges are medians over 6 cells of the glass alone, which PET-MAD quenched and r²SCAN relaxed. They are from PBE0 with 1/ε∞ of exact exchange, in one snapshot of PET-MAD's zero-point and 300 K vibrations. The channel's edges are HSE06's at r²SCAN's lattice, with the valence edge raised as spin–orbit coupling raises r²SCAN's. The code is our DFT code, but for the channel's lattice and spin–orbit shift and the glass's ε∞, which are VASP's.", "check_against_measurements": {"summary": "This method failed its check, against internal photoemission from one group on 12 channels and photoemission from seven groups on silicon. Between channels, a change in the insulator's conduction edge over the channel's valence edge was 0.68 eV off (root mean square), where 0.5 was allowed and predicting no change gives 0.70. A change of insulator was 0.69 eV off for electrons, against 0.64, and 0.87 for holes, against 0.92. Without silica, both were about twice as far off as predicting no change. Against internal photoemission, the conduction edges of insulators other than silica lay 0.5 eV too low on silicon, on average, and 0.5 eV too high on germanium. Barriers for holes were 0.7 eV too high on average, and Al₂O₃'s and HfO₂'s on silicon 0.9 to 2.3 eV too high. Nine of the alloy channels weren't compared, SiGe among them. The channel's gap, which the barrier for electrons subtracts, is unchecked, as are the density, the permittivity and the bonds.", "properties": {}}, "caveats": ["The potential feels no long-range field, and it sets where the ions near the interface end up, and so the interface's dipole. Melting eight pairs again in r²SCAN moved their mean barriers by up to 0.7 eV, and the standard errors leave that out.", "A stack has a gap if r²SCAN gives it over 0.3 eV at its one k-point. The others are averaged in, and the mean is unsound if they are the majority.", "By our own rule, a cell is partly crystallised if its cations' strongest Bragg peak is over half a perfect crystal's. Glassy ones have 0.15 to 0.4 of it, and some lie between.", "The hybrid's gaps of these glasses can miss those of real films by about 2 eV either way. Silica's is 9.9 eV against a measured 8.9 (Afanas'ev and Stesmans, 2000)."], "this_stack": {"electron_barrier_ev": 1.17, "hole_barrier_ev": 2.773, "r2scan_gap_at_one_k_point_ev": 1.307}, "mean_of_all_stacks": {"electron_barrier_ev": 0.741, "hole_barrier_ev": 3.202, "percent_with_a_gap": 100.0}, "partly_crystallised": false, "strongest_bragg_peak_of_the_cations": 0.169, "mean_atom_of_the_channel_faces": {"bonds_to_insulator_anions": 2.438, "bonds_to_insulator_cations": 0.5, "bonds_along_the_face": 0.0, "share_with_under_four_bonds": 0.0}, "largest_force_left_ev_angstrom": 0.052, "quench_ps": 14.7, "structure_from_learned_potential": {"lattice_angstrom": [[12.012, 0.0, 0.0], [0.0, 12.012, 0.0], [0.0, 0.0, 33.339]], "sites_fractional": [["In", 0.0539, 0.0372, 0.4477], ["In", 0.2898, 0.2673, 0.4447], ["In", 0.0287, 0.4772, 0.4561], ["In", 0.2501, 0.7738, 0.452], ["In", 0.4891, 0.9717, 0.4563], ["In", 0.7654, 0.301, 0.4431], ["In", 0.4675, 0.519, 0.4617], ["In", 0.7388, 0.715, 0.4465], ["P", 0.1417, 0.3715, 0.4026], ["As", 0.3996, 0.1169, 0.4053], ["P", 0.1303, 0.8852, 0.4038], ["As", 0.3696, 0.6377, 0.4063], ["P", 0.6147, 0.3969, 0.4039], ["As", 0.8803, 0.1336, 0.41], ["P", 0.6309, 0.8716, 0.4104], ["As", 0.8926, 0.6108, 0.4068], ["In", 0.0077, 0.2514, 0.3604], ["In", 0.2553, 0.0077, 0.3596], ["In", 0.0029, 0.7495, 0.3615], ["In", 0.2491, 0.5073, 0.3598], ["In", 0.5164, 0.2571, 0.3601], ["In", 0.7503, 0.0044, 0.3632], ["In", 0.5084, 0.7522, 0.3614], ["In", 0.7495, 0.5049, 0.3601], ["P", 0.125, 0.125, 0.3153], ["As", 0.375, 0.375, 0.3153], ["P", 0.125, 0.625, 0.3153], ["As", 0.375, 0.875, 0.3153], ["P", 0.625, 0.125, 0.3153], ["As", 0.875, 0.375, 0.3153], ["P", 0.625, 0.625, 0.3153], ["As", 0.875, 0.875, 0.3153], ["In", 0.004, 0.0, 0.2702], ["In", 0.246, 0.25, 0.2702], ["In", 0.004, 0.5, 0.2702], ["In", 0.246, 0.75, 0.2702], ["In", 0.504, 0.0, 0.2702], ["In", 0.746, 0.25, 0.2702], ["In", 0.504, 0.5, 0.2702], ["In", 0.746, 0.75, 0.2702], ["P", 0.125, 0.375, 0.2252], ["As", 0.375, 0.125, 0.2252], ["P", 0.125, 0.875, 0.2252], ["As", 0.375, 0.625, 0.2252], ["P", 0.625, 0.375, 0.2252], ["As", 0.875, 0.125, 0.2252], ["P", 0.625, 0.875, 0.2252], ["As", 0.875, 0.625, 0.2252], ["In", 0.004, 0.25, 0.1801], ["In", 0.246, 0.0, 0.1801], ["In", 0.004, 0.75, 0.1801], ["In", 0.246, 0.5, 0.1801], ["In", 0.504, 0.25, 0.1801], ["In", 0.746, 0.0, 0.1801], ["In", 0.504, 0.75, 0.1801], ["In", 0.746, 0.5, 0.1801], ["P", 0.125, 0.125, 0.1351], ["As", 0.375, 0.375, 0.1351], ["P", 0.125, 0.625, 0.1351], ["As", 0.375, 0.875, 0.1351], ["P", 0.625, 0.125, 0.1351], ["As", 0.875, 0.375, 0.1351], ["P", 0.625, 0.625, 0.1351], ["As", 0.875, 0.875, 0.1351], ["In", 0.9988, 0.0055, 0.0903], ["In", 0.2452, 0.2533, 0.0926], ["In", 0.0034, 0.5034, 0.091], ["In", 0.2509, 0.7404, 0.0884], ["In", 0.5059, 0.0002, 0.0895], ["In", 0.7508, 0.247, 0.0892], ["In", 0.4989, 0.5069, 0.0896], ["In", 0.7427, 0.7508, 0.088], ["P", 0.1318, 0.3817, 0.0498], ["As", 0.3863, 0.1422, 0.0481], ["P", 0.1205, 0.8776, 0.047], ["As", 0.3925, 0.6405, 0.0398], ["P", 0.6326, 0.3829, 0.0484], ["As", 0.8826, 0.1276, 0.0389], ["P", 0.6189, 0.8779, 0.0392], ["As", 0.8902, 0.64, 0.0448], ["In", 0.0308, 0.2586, 0.0007], ["In", 0.2365, 0.022, 0.0127], ["In", 0.9912, 0.7916, 0.9947], ["In", 0.2782, 0.4845, 0.0053], ["In", 0.5358, 0.2419, 0.0016], ["In", 0.7561, 0.9887, 0.995], ["In", 0.4775, 0.8245, 0.982], ["In", 0.7501, 0.5172, 0.0061], ["O", 0.6882, 0.3036, 0.5], ["O", 0.1873, 0.5351, 0.5595], ["O", 0.9975, 0.2493, 0.6334], ["Ga", 0.1871, 0.827, 0.6301], ["O", 0.0133, 0.1504, 0.7492], ["O", 0.0342, 0.0188, 0.9117], ["O", 0.6379, 0.0663, 0.5827], ["Ga", 0.0796, 0.6254, 0.9311], ["Ga", 0.543, 0.3357, 0.5142], ["O", 0.4483, 0.3205, 0.8711], ["Ga", 0.2131, 0.6056, 0.5131], ["O", 0.1883, 0.0234, 0.7308], ["O", 0.0064, 0.2492, 0.8327], ["Ga", 0.9228, 0.3718, 0.8308], ["Ga", 0.8958, 0.3304, 0.6049], ["O", 0.1931, 0.1163, 0.8209], ["O", 0.7218, 0.5902, 0.6653], ["O", 0.5616, 0.8883, 0.6269], ["O", 0.2695, 0.0516, 0.9052], ["O", 0.7833, 0.6893, 0.5071], ["O", 0.6679, 0.7564, 0.728], ["O", 0.7981, 0.8108, 0.8001], ["O", 0.3307, 0.887, 0.6374], ["Ga", 0.2356, 0.5433, 0.6153], ["O", 0.835, 0.0742, 0.8045], ["O", 0.604, 0.1657, 0.8222], ["O", 0.1344, 0.4227, 0.6192], ["O", 0.4809, 0.366, 0.793], ["Ga", 0.5824, 0.6507, 0.9264], ["Ga", 0.578, 0.3095, 0.8405], ["Ga", 0.6718, 0.5792, 0.5219], ["O", 0.2081, 0.7671, 0.5149], ["O", 0.0827, 0.5112, 0.8917], ["Ga", 0.7488, 0.6846, 0.7663], ["O", 0.5364, 0.486, 0.5265], ["Ga", 0.2703, 0.0066, 0.8511], ["Ga", 0.3989, 0.0305, 0.9322], ["O", 0.5004, 0.492, 0.6842], ["O", 0.1875, 0.7916, 0.6878], ["Ga", 0.9487, 0.9737, 0.6285], ["Ga", 0.8295, 0.7521, 0.553], ["Ga", 0.8028, 0.716, 0.9332], ["Ga", 0.1531, 0.2564, 0.8437], ["Ga", 0.1285, 0.6448, 0.6866], ["O", 0.3113, 0.4504, 0.9053], ["Ga", 0.112, 0.4013, 0.5616], ["Ga", 0.6657, 0.9078, 0.7307], ["O", 0.6156, 0.4195, 0.612], ["O", 0.022, 0.3568, 0.9485], ["O", 0.7858, 0.2652, 0.574], ["Ga", 0.4022, 0.3317, 0.9272], ["O", 0.8485, 0.5706, 0.7407], ["Ga", 0.9799, 0.6999, 0.6194], ["Ga", 0.8796, 0.1965, 0.7691], ["O", 0.1645, 0.5378, 0.9632], ["O", 0.4843, 0.7042, 0.6761], ["Ga", 0.4427, 0.2688, 0.7547], ["Ga", 0.8577, 0.5088, 0.6857], ["Ga", 0.8806, 0.9318, 0.7843], ["O", 0.5621, 0.0276, 0.5107], ["O", 0.5738, 0.9911, 0.7612], ["O", 0.6968, 0.6386, 0.9658], ["O", 0.3477, 0.3461, 0.7205], ["O", 0.7876, 0.5972, 0.8107], ["O", 0.0495, 0.9694, 0.5067], ["O", 0.9913, 0.0467, 0.6758], ["O", 0.1499, 0.2412, 0.5602], ["Ga", 0.9136, 0.4517, 0.9278], ["Ga", 0.0725, 0.8815, 0.8963], ["O", 0.126, 0.3873, 0.5017], ["O", 0.2315, 0.8059, 0.7733], ["O", 0.1707, 0.2566, 0.8991], ["Ga", 0.5046, 0.0438, 0.8062], ["O", 0.7061, 0.8472, 0.5633], ["O", 0.4404, 0.7718, 0.56], ["O", 0.5463, 0.2144, 0.7183], ["O", 0.1334, 0.5982, 0.7406], ["O", 0.4242, 0.3453, 0.4774], ["O", 0.4355, 0.5618, 0.8342], ["O", 0.29, 0.3397, 0.9686], ["O", 0.358, 0.8968, 0.4868], ["O", 0.8169, 0.9838, 0.5115], ["O", 0.0108, 0.4812, 0.807], ["Ga", 0.4763, 0.4486, 0.6313], ["Ga", 0.1062, 0.7995, 0.8148], ["O", 0.5239, 0.9441, 0.9297], ["O", 0.8232, 0.6549, 0.8816], ["O", 0.9942, 0.798, 0.8602], ["Ga", 0.3267, 0.0363, 0.6253], ["O", 0.1779, 0.0756, 0.6343], ["O", 0.6163, 0.6095, 0.4703], ["O", 0.6269, 0.9426, 0.8351], ["O", 0.4062, 0.1237, 0.7672], ["Ga", 0.8241, 0.3646, 0.5279], ["O", 0.202, 0.8911, 0.5756], ["O", 0.4521, 0.6914, 0.9459], ["Ga", 0.4808, 0.0611, 0.719], ["Ga", 0.1742, 0.4018, 0.9293], ["O", 0.6048, 0.9945, 0.6887], ["O", 0.7954, 0.173, 0.7213], ["O", 0.3891, 0.5515, 0.6015], ["O", 0.5287, 0.3752, 0.9579], ["O", 0.3872, 0.1154, 0.6688], ["Ga", 0.139, 0.1204, 0.9237], ["O", 0.8472, 0.8452, 0.9644], ["Ga", 0.739, 0.5324, 0.8583], ["O", 0.3734, 0.5765, 0.7542], ["O", 0.2477, 0.5451, 0.6734], ["O", 0.6631, 0.1346, 0.9758], ["O", 0.1851, 0.8815, 0.8558], ["Ga", 0.5775, 0.7884, 0.5865], ["Ga", 0.9357, 0.0557, 0.53], ["Ga", 0.0898, 0.1614, 0.6009], ["O", 0.9601, 0.3871, 0.5591], ["O", 0.7097, 0.0457, 0.8955], ["O", 0.6201, 0.5627, 0.7557], ["O", 0.6641, 0.7765, 0.9082], ["O", 0.8769, 0.4034, 0.4761], ["Ga", 0.2514, 0.6521, 0.7736], ["O", 0.8417, 0.4427, 0.6341], ["Ga", 0.5981, 0.6213, 0.696], ["O", 0.7842, 0.4102, 0.9569], ["O", 0.4016, 0.9177, 0.7138], ["O", 0.9792, 0.7749, 0.559], ["Ga", 0.4497, 0.6051, 0.5543], ["O", 0.0258, 0.8473, 0.6322], ["Ga", 0.623, 0.1485, 0.9224], ["O", 0.6253, 0.5243, 0.8973], ["O", 0.7322, 0.3945, 0.714], ["Ga", 0.3605, 0.4988, 0.7065], ["Ga", 0.6799, 0.2596, 0.6976], ["Ga", 0.736, 0.4463, 0.767], ["Ga", 0.4972, 0.5227, 0.7874], ["Ga", 0.6916, 0.9839, 0.5385], ["O", 0.6664, 0.1935, 0.6462], ["O", 0.6057, 0.6395, 0.5748], ["O", 0.9813, 0.0574, 0.5838], ["O", 0.0874, 0.7768, 0.9396], ["Ga", 0.8511, 0.0512, 0.6969], ["O", 0.378, 0.0285, 0.572], ["O", 0.1689, 0.157, 0.4702], ["Ga", 0.7342, 0.5392, 0.6094], ["Ga", 0.883, 0.717, 0.8351], ["O", 0.6643, 0.43, 0.8221], ["Ga", 0.4581, 0.8467, 0.6677], ["O", 0.0322, 0.934, 0.7911], ["O", 0.175, 0.2513, 0.6843], ["Ga", 0.0743, 0.3609, 0.666], ["O", 0.8334, 0.3323, 0.7877], ["O", 0.526, 0.2492, 0.5604], ["O", 0.3744, 0.3378, 0.6311], ["Ga", 0.3308, 0.2606, 0.6737], ["Ga", 0.716, 0.0689, 0.8392], ["O", 0.9305, 0.6017, 0.9472], ["O", 0.3655, 0.6034, 0.507], ["Ga", 0.9933, 0.575, 0.7628], ["O", 0.3493, 0.9439, 0.9754], ["Ga", 0.0912, 0.2393, 0.507], ["Ga", 0.1076, 0.0633, 0.7781], ["Ga", 0.6176, 0.9089, 0.888], ["O", 0.8532, 0.4284, 0.8759], ["Ga", 0.3322, 0.8717, 0.5425], ["Ga", 0.6552, 0.396, 0.9271], ["O", 0.9907, 0.7064, 0.7922], ["Ga", 0.5023, 0.0989, 0.5558], ["O", 0.1393, 0.1341, 0.9789], ["O", 0.1477, 0.6763, 0.6208], ["O", 0.2246, 0.3926, 0.8299], ["O", 0.9798, 0.6317, 0.6699], ["Ga", 0.2553, 0.8824, 0.7258], ["Ga", 0.6481, 0.2725, 0.5984], ["Ga", 0.6535, 0.024, 0.6368], ["O", 0.6607, 0.2755, 0.8932], ["O", 0.8038, 0.9908, 0.6468], ["O", 0.82, 0.9393, 0.7328], ["O", 0.7603, 0.4907, 0.5527], ["O", 0.1938, 0.6468, 0.8247], ["Ga", 0.1231, 0.1087, 0.6908], ["O", 0.9863, 0.4258, 0.7023], ["O", 0.8376, 0.6673, 0.5996], ["Ga", 0.0939, 0.8516, 0.5382], ["O", 0.4661, 0.1718, 0.9372], ["Ga", 0.1308, 0.5164, 0.8393], ["Ga", 0.3632, 0.4414, 0.8535], ["O", 0.4162, 0.9969, 0.846], ["O", 0.9483, 0.1915, 0.5076], ["O", 0.1368, 0.6115, 0.4666]]}, "structure_after_r2scan": {"lattice_angstrom": [[12.012, 0.0, 0.0], [0.0, 12.012, 0.0], [0.0, 0.0, 33.339]], "sites_fractional": [["In", 0.0411, 0.0364, 0.4502], ["In", 0.2826, 0.257, 0.4421], ["In", 0.0159, 0.4643, 0.4559], ["In", 0.2343, 0.7642, 0.452], ["In", 0.4722, 0.9608, 0.4564], ["In", 0.7541, 0.2914, 0.4423], ["In", 0.4553, 0.5112, 0.4606], ["In", 0.7262, 0.7085, 0.4474], ["P", 0.1343, 0.3647, 0.4023], ["As", 0.3966, 0.1095, 0.404], ["P", 0.1202, 0.884, 0.4046], ["As", 0.3608, 0.6349, 0.4062], ["P", 0.6078, 0.3954, 0.4038], ["As", 0.8718, 0.128, 0.4088], ["P", 0.6222, 0.8669, 0.4111], ["As", 0.8852, 0.6086, 0.4085], ["In", 0.0012, 0.2451, 0.36], ["In", 0.2486, 0.0016, 0.36], ["In", 0.9985, 0.7458, 0.3621], ["In", 0.2438, 0.5022, 0.36], ["In", 0.5131, 0.2539, 0.3599], ["In", 0.7443, 0.9989, 0.3629], ["In", 0.5033, 0.7474, 0.3616], ["In", 0.7462, 0.5021, 0.3605], ["P", 0.125, 0.125, 0.3153], ["As", 0.375, 0.375, 0.3153], ["P", 0.125, 0.625, 0.3153], ["As", 0.375, 0.875, 0.3153], ["P", 0.625, 0.125, 0.3153], ["As", 0.875, 0.375, 0.3153], ["P", 0.625, 0.625, 0.3153], ["As", 0.875, 0.875, 0.3153], ["In", 0.004, 0.0, 0.2702], ["In", 0.246, 0.25, 0.2702], ["In", 0.004, 0.5, 0.2702], ["In", 0.246, 0.75, 0.2702], ["In", 0.504, 0.0, 0.2702], ["In", 0.746, 0.25, 0.2702], ["In", 0.504, 0.5, 0.2702], ["In", 0.746, 0.75, 0.2702], ["P", 0.125, 0.375, 0.2252], ["As", 0.375, 0.125, 0.2252], ["P", 0.125, 0.875, 0.2252], ["As", 0.375, 0.625, 0.2252], ["P", 0.625, 0.375, 0.2252], ["As", 0.875, 0.125, 0.2252], ["P", 0.625, 0.875, 0.2252], ["As", 0.875, 0.625, 0.2252], ["In", 0.004, 0.25, 0.1801], ["In", 0.246, 0.0, 0.1801], ["In", 0.004, 0.75, 0.1801], ["In", 0.246, 0.5, 0.1801], ["In", 0.504, 0.25, 0.1801], ["In", 0.746, 0.0, 0.1801], ["In", 0.504, 0.75, 0.1801], ["In", 0.746, 0.5, 0.1801], ["P", 0.125, 0.125, 0.1351], ["As", 0.375, 0.375, 0.1351], ["P", 0.125, 0.625, 0.1351], ["As", 0.375, 0.875, 0.1351], ["P", 0.625, 0.125, 0.1351], ["As", 0.875, 0.375, 0.1351], ["P", 0.625, 0.625, 0.1351], ["As", 0.875, 0.875, 0.1351], ["In", 0.998, 0.0054, 0.0901], ["In", 0.2451, 0.2527, 0.0926], ["In", 0.0026, 0.504, 0.0911], ["In", 0.2512, 0.7393, 0.0884], ["In", 0.5061, 0.9996, 0.0892], ["In", 0.7498, 0.2468, 0.0893], ["In", 0.4993, 0.5065, 0.0893], ["In", 0.7428, 0.75, 0.0878], ["P", 0.1276, 0.3783, 0.0497], ["As", 0.3838, 0.1398, 0.0475], ["P", 0.1172, 0.874, 0.0469], ["As", 0.389, 0.6369, 0.0385], ["P", 0.6308, 0.3803, 0.0475], ["As", 0.8766, 0.1234, 0.0386], ["P", 0.6146, 0.8729, 0.0389], ["As", 0.8885, 0.6378, 0.0438], ["In", 0.0246, 0.2527, 0.0016], ["In", 0.2336, 0.0187, 0.013], ["In", 0.9855, 0.791, 0.9944], ["In", 0.2725, 0.4787, 0.0051], ["In", 0.5329, 0.2377, 0.0017], ["In", 0.7494, 0.9843, 0.9943], ["In", 0.4696, 0.8156, 0.9827], ["In", 0.7501, 0.5132, 0.0046], ["O", 0.6735, 0.2947, 0.499], ["O", 0.1654, 0.525, 0.5593], ["O", 0.9773, 0.2351, 0.6333], ["Ga", 0.1641, 0.8135, 0.6302], ["O", 0.0054, 0.1415, 0.7477], ["O", 0.0229, 0.0094, 0.9126], ["O", 0.6138, 0.0585, 0.5829], ["Ga", 0.0683, 0.6154, 0.9325], ["Ga", 0.5277, 0.3254, 0.5131], ["O", 0.4355, 0.3125, 0.8701], ["Ga", 0.1991, 0.5905, 0.5124], ["O", 0.1719, 0.0109, 0.7308], ["O", 0.9945, 0.2348, 0.832], ["Ga", 0.9073, 0.3547, 0.8297], ["Ga", 0.8747, 0.3147, 0.6047], ["O", 0.1805, 0.1042, 0.8214], ["O", 0.7031, 0.5735, 0.6659], ["O", 0.5361, 0.8814, 0.6264], ["O", 0.2575, 0.0376, 0.9064], ["O", 0.7659, 0.6822, 0.5082], ["O", 0.6489, 0.7405, 0.7272], ["O", 0.781, 0.8016, 0.7987], ["O", 0.3079, 0.8712, 0.6371], ["Ga", 0.2147, 0.5303, 0.6149], ["O", 0.8216, 0.0645, 0.8015], ["O", 0.5915, 0.1565, 0.8205], ["O", 0.1121, 0.4112, 0.6187], ["O", 0.4703, 0.3538, 0.7914], ["Ga", 0.5778, 0.6465, 0.9253], ["Ga", 0.5652, 0.2997, 0.8398], ["Ga", 0.6543, 0.5719, 0.522], ["O", 0.1928, 0.7519, 0.515], ["O", 0.0671, 0.501, 0.8927], ["Ga", 0.7287, 0.6714, 0.7662], ["O", 0.5226, 0.4753, 0.5261], ["Ga", 0.2581, 0.995, 0.8522], ["Ga", 0.3917, 0.0205, 0.9313], ["O", 0.4787, 0.478, 0.6844], ["O", 0.1664, 0.7769, 0.688], ["Ga", 0.9308, 0.9623, 0.6274], ["Ga", 0.808, 0.7426, 0.5548], ["Ga", 0.798, 0.7078, 0.933], ["Ga", 0.1401, 0.2447, 0.8441], ["Ga", 0.1077, 0.63, 0.6865], ["O", 0.2988, 0.4403, 0.9053], ["Ga", 0.0915, 0.3897, 0.5612], ["Ga", 0.6469, 0.8915, 0.7307], ["O", 0.595, 0.4069, 0.6115], ["O", 0.0129, 0.3478, 0.9489], ["O", 0.7638, 0.254, 0.5732], ["Ga", 0.3924, 0.3212, 0.9268], ["O", 0.8281, 0.5536, 0.7418], ["Ga", 0.9576, 0.6871, 0.62], ["Ga", 0.8661, 0.1839, 0.7653], ["O", 0.1572, 0.5295, 0.9633], ["O", 0.473, 0.69, 0.6713], ["Ga", 0.4265, 0.2525, 0.7552], ["Ga", 0.8402, 0.4963, 0.6852], ["Ga", 0.8645, 0.9204, 0.7825], ["O", 0.5409, 0.0167, 0.5112], ["O", 0.5511, 0.9693, 0.7613], ["O", 0.6898, 0.6341, 0.9653], ["O", 0.329, 0.3272, 0.721], ["O", 0.7668, 0.595, 0.812], ["O", 0.0295, 0.9431, 0.5052], ["O", 0.9683, 0.0325, 0.6757], ["O", 0.1357, 0.2299, 0.5616], ["Ga", 0.9062, 0.4421, 0.9261], ["Ga", 0.0577, 0.8728, 0.8955], ["O", 0.1108, 0.3749, 0.5023], ["O", 0.2127, 0.7918, 0.7727], ["O", 0.1593, 0.2455, 0.8992], ["Ga", 0.4924, 0.0308, 0.8069], ["O", 0.6846, 0.8391, 0.5638], ["O", 0.4199, 0.7588, 0.5605], ["O", 0.529, 0.1963, 0.7189], ["O", 0.1121, 0.584, 0.7406], ["O", 0.4134, 0.3369, 0.4751], ["O", 0.418, 0.5504, 0.8327], ["O", 0.281, 0.3313, 0.9686], ["O", 0.3419, 0.8846, 0.4872], ["O", 0.7952, 0.9814, 0.512], ["O", 0.9925, 0.4691, 0.8077], ["Ga", 0.4557, 0.4346, 0.6313], ["Ga", 0.0885, 0.79, 0.8141], ["O", 0.5192, 0.9367, 0.9298], ["O", 0.8196, 0.6407, 0.8824], ["O", 0.9738, 0.7989, 0.8584], ["Ga", 0.3042, 0.0211, 0.6257], ["O", 0.1571, 0.0612, 0.6351], ["O", 0.6012, 0.6044, 0.4704], ["O", 0.6161, 0.9361, 0.8347], ["O", 0.3902, 0.1078, 0.7681], ["Ga", 0.8039, 0.3586, 0.5278], ["O", 0.1803, 0.8748, 0.5757], ["O", 0.4471, 0.6877, 0.9442], ["Ga", 0.4626, 0.0436, 0.7194], ["Ga", 0.1641, 0.3914, 0.9301], ["O", 0.5922, 0.984, 0.6894], ["O", 0.7807, 0.1596, 0.7187], ["O", 0.3685, 0.5359, 0.601], ["O", 0.5191, 0.3669, 0.9571], ["O", 0.3698, 0.0994, 0.6685], ["Ga", 0.1287, 0.1102, 0.9246], ["O", 0.8406, 0.8387, 0.9636], ["Ga", 0.7296, 0.5204, 0.8582], ["O", 0.3515, 0.5615, 0.7531], ["O", 0.2266, 0.5292, 0.6733], ["O", 0.6564, 0.1298, 0.9746], ["O", 0.17, 0.8714, 0.8547], ["Ga", 0.5561, 0.7782, 0.5869], ["Ga", 0.9234, 0.037, 0.5291], ["Ga", 0.0732, 0.1489, 0.6017], ["O", 0.9407, 0.3658, 0.5583], ["O", 0.7017, 0.0409, 0.8941], ["O", 0.6008, 0.5491, 0.7551], ["O", 0.6618, 0.7691, 0.9058], ["O", 0.8638, 0.391, 0.4763], ["Ga", 0.2305, 0.6378, 0.7733], ["O", 0.8244, 0.4305, 0.6332], ["Ga", 0.5785, 0.6056, 0.6959], ["O", 0.7754, 0.4037, 0.9553], ["O", 0.3823, 0.9012, 0.7128], ["O", 0.9588, 0.7597, 0.5604], ["Ga", 0.4329, 0.5913, 0.5545], ["O", 0.004, 0.834, 0.633], ["Ga", 0.6134, 0.1415, 0.9216], ["O", 0.6153, 0.5172, 0.8966], ["O", 0.7096, 0.3784, 0.7139], ["Ga", 0.3379, 0.4789, 0.7063], ["Ga", 0.6598, 0.2438, 0.6972], ["Ga", 0.7168, 0.4294, 0.7662], ["Ga", 0.4762, 0.5105, 0.7856], ["Ga", 0.6709, 0.9768, 0.5392], ["O", 0.6442, 0.1815, 0.6457], ["O", 0.5867, 0.6293, 0.575], ["O", 0.9643, 0.0465, 0.5828], ["O", 0.075, 0.7677, 0.9382], ["Ga", 0.8245, 0.033, 0.6941], ["O", 0.3558, 0.0153, 0.5722], ["O", 0.173, 0.144, 0.471], ["Ga", 0.7145, 0.526, 0.6097], ["Ga", 0.8648, 0.7104, 0.8352], ["O", 0.6564, 0.4163, 0.8214], ["Ga", 0.435, 0.8307, 0.6665], ["O", 0.0162, 0.9232, 0.789], ["O", 0.1538, 0.2381, 0.6838], ["Ga", 0.0539, 0.3478, 0.6653], ["O", 0.8213, 0.3175, 0.7855], ["O", 0.5054, 0.2389, 0.559], ["O", 0.3536, 0.3241, 0.6323], ["Ga", 0.3098, 0.2425, 0.674], ["Ga", 0.7053, 0.0628, 0.8378], ["O", 0.9204, 0.5899, 0.9484], ["O", 0.3507, 0.5883, 0.507], ["Ga", 0.9731, 0.5628, 0.7638], ["O", 0.3448, 0.9377, 0.9758], ["Ga", 0.0921, 0.2243, 0.5075], ["Ga", 0.0952, 0.0519, 0.7788], ["Ga", 0.6117, 0.9025, 0.888], ["O", 0.8419, 0.4144, 0.875], ["Ga", 0.3121, 0.8583, 0.5428], ["Ga", 0.6454, 0.3889, 0.9264], ["O", 0.9729, 0.695, 0.7926], ["Ga", 0.478, 0.0885, 0.5556], ["O", 0.1311, 0.1267, 0.9795], ["O", 0.1256, 0.662, 0.6217], ["O", 0.2083, 0.3822, 0.8301], ["O", 0.9579, 0.6172, 0.6704], ["Ga", 0.2347, 0.869, 0.7252], ["Ga", 0.6265, 0.259, 0.5976], ["Ga", 0.6308, 0.012, 0.6364], ["O", 0.648, 0.2687, 0.8921], ["O", 0.7827, 0.9774, 0.6435], ["O", 0.8005, 0.9246, 0.7315], ["O", 0.7442, 0.4837, 0.5528], ["O", 0.1747, 0.6347, 0.8246], ["Ga", 0.093, 0.1007, 0.6949], ["O", 0.9645, 0.4093, 0.7019], ["O", 0.8138, 0.6575, 0.6012], ["Ga", 0.0752, 0.8306, 0.538], ["O", 0.4564, 0.1628, 0.9353], ["Ga", 0.1122, 0.5046, 0.8399], ["Ga", 0.3472, 0.4317, 0.8534], ["O", 0.4046, 0.9905, 0.848], ["O", 0.9574, 0.1592, 0.4998], ["O", 0.1252, 0.5983, 0.4655]]}, "definitions": "The barrier for holes is the channel's valence edge less the insulator's, and that for electrons is the insulator's conduction edge less the channel's. By our own rule, the glass's valence edge passes over one filled level for every 20 anions, which in oxides usually puts it 0.2 to 0.7 eV under the highest, and with nitrogen can put it further. Its conduction edge passes over up to as many empty levels that are spread over fewer than ten atoms.", "run_times": ["r²SCAN and HSE06 on the channel's crystal in our DFT code (8 atoms): 118 s on 16 vCPUs (AMD EPYC).", "melt, quench and vibrations of the glass with PET-MAD, 6 runs (125 atoms): 2,142 to 2,286 s each on 4 vCPUs (AMD EPYC).", "r²SCAN relaxation of the glass in our DFT code, 6 runs (125 atoms): 135 to 645 s each on 16 vCPUs (AMD EPYC, Intel Xeon).", "levels of the glass in our DFT code, once with HSE06 and twice with dielectric-dependent PBE0, 6 runs (125 atoms): 434 to 827 s each on 16 vCPUs (AMD EPYC).", "melt and quench of the insulator on the channel with PET-MAD, 10 runs (275 atoms): 1,124 to 2,717 s each on 16 vCPUs (AMD EPYC, Intel Xeon).", "r²SCAN relaxation of the stack in our DFT code, 10 runs (275 atoms): 237 to 528 s each on 16 vCPUs (AMD EPYC, Intel Xeon)."]}